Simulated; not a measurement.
{"formula": "Na2CdGe2Se6", "space_group": "Cc", "property": "relaxed structure and ground state", "method": {"name": "PBEsol", "program": "dft", "in_general": "The crystal is relaxed with density functional theory in a plane-wave PAW code, using PBEsol, a GGA functional, with spin. DFT starts from a learned potential's guess (PET-MAD or PET-OMat) where that lies near the starting structure, and from the starting structure too where the guess goes far. A few collinear magnetic orders are tried wherever a moment survives, and the relaxation keeps the starting symmetry unless such an order lowers it. All this is at 0 K, for perfectly ordered crystals, without zero-point energy, spin–orbit coupling, a Hubbard U or long-range dispersion forces."}, "structure": {"cell": {"a": 7.582, "b": 13.247, "c": 12.075, "beta": 99.07}, "sites": [["Na", "4a", 0, 0.0069, 0], ["Na", "4a", 0.103, 0.2972, 0.6345], ["Cd", "4a", 0.1659, 0.25, 0.2937], ["Ge", "4a", 0.0467, 0.3605, 0.0145], ["Ge", "4a", 0.3607, 0.0222, 0.7645], ["Se", "4a", 0.0887, 0.0578, 0.272], ["Se", "4a", 0.1286, 0.431, 0.8466], ["Se", "4a", 0.3119, 0.3485, 0.141], ["Se", "4a", 0.3452, 0.188, 0.8224], ["Se", "4a", 0.3711, 0.285, 0.4873], ["Se", "4a", 0.3888, 0.0049, 0.0707]], "relaxed_in": "PBEsol", "starting_structure": "a measured one from the Crystallography Open Database", "before_relaxation": {"space_group": "Cc", "cell": {"a": 7.589, "b": 13.182, "c": 12.069, "beta": 98.83}, "sites": [["Na", "4a", 0, 0.0066, 0], ["Na", "4a", 0.1046, 0.2986, 0.6273], ["Cd", "4a", 0.1699, 0.2499, 0.2908], ["Ge", "4a", 0.0473, 0.3611, 0.0121], ["Ge", "4a", 0.3636, 0.0231, 0.764], ["Se", "4a", 0.0953, 0.0565, 0.2735], ["Se", "4a", 0.1267, 0.4323, 0.845], ["Se", "4a", 0.3107, 0.345, 0.1345], ["Se", "4a", 0.35, 0.1882, 0.82], ["Se", "4a", 0.3757, 0.2842, 0.4832], ["Se", "4a", 0.3901, 0.0022, 0.0713]]}}, "values": {"volume_Å3_per_atom": 27.22, "density_g_per_cm3": 4.31, "formation_energy_eV_per_atom": -0.575, "band_gap_eV": 1.41, "least_direct_gap_eV": 1.41, "magnetic_order": "none"}, "measured": ["Measured at an unlisted temperature: a = 7.589 Å, b = 13.182 Å, c = 12.069 Å and β = 98.83° (Li et al., Dalton Transactions, 2017; COD 7041836). The relaxed volume is 0.4% larger. In the measured cell, the relaxed fractional coordinates put every atom within 0.07 Å of its measured place."], "notes_on_the_results": {"notes": ["Relaxed Na₂CdGe₂Se₆: space group Cc, 22 atoms in the primitive cell, 27.22 Å³ per atom, 4.31 g/cm³", "Neighbours: Na1 has 6 Se at 2.92 to 3.32 Å. Na2 has 5 Se at 2.91 to 3.12 Å. Cd has 4 Se (1 at 2.62 and 3 at 2.64 Å) [CdSe₄ tetrahedron, angles 97 to 122°]. Ge1 and Ge2 have 4 Se at 2.31 to 2.44 Å [GeSe₄ tetrahedron, angles 97 to 117°]. Se1 and Se3 have 1 Ge at 2.33 Å, 1 Cd at 2.62 to 2.64 Å and 2 Na at 2.94 to 3.32 Å. Se2 and Se6 have 2 Ge at 2.40 to 2.44 Å (103 to 106° apart) and 2 Na at 2.94 to 3.27 Å. Se4 has 1 Ge at 2.31 Å, 1 Cd at 2.64 Å (Ge–Se–Cd 99°) and 1 Na at 3.05 Å. Se5 has 1 Ge at 2.34 Å, 1 Cd at 2.64 Å and 2 Na at 2.91 and 2.92 Å. The shortest Cd–Ge distance is 3.66 Å, Ge–Ge 3.79 Å and Na–Ge 3.88 Å.", "Formation energy: −0.575 eV per atom, from bcc Na (space group Im-3m), hcp Cd (space group P6_3/mmc), Ge (space group Fd-3m) and trigonal Se (space group P3_121).", "Magnetism: no moments survive from a start with parallel spins.", "Band gap (PBEsol): 1.41 eV, direct, at Γ."]}, "run_times": {"this_calculation": ["The learned potential PET-MAD, first guess at the structure, which DFT may not use (22 atoms): 14 s on 4 vCPUs (AMD EPYC).", "PBEsol single point (22 atoms, 18 k-points, spin-polarised): 41 s on 4 vCPUs (AMD EPYC).", "PBEsol single point (22 atoms, 75 k-points): 21 s on 16 vCPUs (AMD EPYC).", "PBEsol relaxation (22 atoms, 18 k-points, 6 steps): 15 s on 16 vCPUs (AMD EPYC).", "PBEsol single point with band energies (22 atoms, 18 k-points, bands at 45 k-points): 30 s on 16 vCPUs (Intel Xeon).", "PBEsol single point with band energies (22 atoms, 18 k-points, bands at 5 k-points): 21 s on 4 vCPUs (AMD EPYC).", "Together these used 23 vCPU-minutes."]}}